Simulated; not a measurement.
{"formula": "CmSI", "space_group": "R-3m", "property": "band gap", "method": {"name": "HSE06, without phonons or spin–orbit coupling, but for the values that name the coupling", "program": "dft", "known_error": "We have no test on such magnets, and in our tests on four magnetic dioxides of actinides HSE06 missed the measured gap by 0.3 eV on average."}, "notes": ["Whether the gap is direct is judged in the zone of the magnetic cell, which is twice as large as the crystal's primitive cell and folds its bands.", "That is with the moments along c, and is only an estimate, since a magnet's band edges may be other states in the two methods.", "The remaining notes are on the crystal's structure and ground state.", "Nearly all the compounds of Cm from which the hull is built are copies of like elements' compounds, so a missing competing phase is likelier than usual.", "r²SCAN+rVV10 can choose the wrong magnetic order, or give one to a crystal that really has none."], "values": {"band_gap_eV": 3.38, "gap_type": "indirect", "least_direct_gap_eV": 3.48, "band_gap_with_spin_orbit_eV": 3.14}, "structure": {"cell": {"a": 4.546, "c": 32.693}, "sites": [["Cm", "6c", 0, 0, 0.1118], ["S", "6c", 0, 0, 0.1981], ["I", "6c", 0, 0, 0.3841]], "relaxed_in": "r²SCAN+rVV10", "starting_structure": "a guess, made by putting other elements into another crystal's structure, with its cell estimated from like compounds, by learned potentials and a fit to DFT's volumes"}, "ground_state": {"method": "r²SCAN+rVV10", "program": "dft", "energy_above_hull_meV_per_atom": 0, "band_gap_eV": 2.54, "band_gap_with_spin_orbit_eV": 2.29, "magnetic_order": "antiferromagnetic"}, "notes_on_the_results": {"notes": ["The gap with spin–orbit coupling is HSE06's, less the 0.24 eV that the coupling takes from the gap in r²SCAN+rVV10 on this structure."]}, "run_times": {"this_property": ["HSE06 single point with band energies (12 atoms, 25 k-points, bands at 8 k-points, spin-polarised): 7.7 min on 16 vCPUs (AMD EPYC)."]}}